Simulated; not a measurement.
{"formula": "NaUBr4", "space_group": "C2/m", "property": "refractive index and optical absorption", "method": {"name": "r²SCAN+rVV10 by independent particles, moved to HSE06's gap, without excitons, local fields, phonons or spin–orbit coupling", "program": "dft", "known_error": "We have no test on magnets, and in our tests on 54 other crystals with direct gaps over 1.2 eV, it missed the refractive index measured below the gap by 3% on average."}, "notes": ["Spin–orbit coupling, which is left out, splits a partly filled f shell, and may change the gap and this spectrum markedly.", "The onsets share the error of HSE06's gap. We have no test on such magnets, and in our tests on four magnetic dioxides of actinides HSE06 missed the measured gap by 0.3 eV on average.", "Coordinates of k are in the reciprocal axes of the conventional cell.", "The remaining notes are on the crystal's structure and ground state.", "A partly filled 5f shell has several states in r²SCAN, and a calculation can end in one that is up to 0.1 eV per atom above the lowest, with another gap and another ranking of the magnetic orders.", "The ground state's moments on uranium are the spins alone, without the orbital moments that spin–orbit coupling brings. The real moments on uranium, and their order, may be quite different, or they may vanish.", "r²SCAN puts the filled 5f levels of uranium too high and the empty ones too low, so the real gap may be much wider than r²SCAN's, as it was by 1.5 to 2 eV in our tests of three dioxides.", "With spin–orbit coupling a gap in r²SCAN+rVV10 is usually too narrow, so it needn't be nearer the real one than the gap without.", "r²SCAN+rVV10 can choose the wrong magnetic order, or give one to a crystal that really has none."], "caution": "Some of these results are doubtful; see the notes after them.", "structure": {"cell": {"a": 12.681, "b": 4.346, "c": 7.401, "beta": 100.96}, "sites": [["Na", "2a", 0, 0, 0], ["U", "2d", 0, 0.5, 0.5], ["Br", "4i", 0.13, 0, 0.3842], ["Br", "4i", 0.3775, 0, 0.1332]], "relaxed_in": "r²SCAN+rVV10", "starting_structure": "a calculated one from the Alexandria database"}, "values": {"refractive_index_at_long_wavelengths": 1.85, "electronic_permittivity": 3.43, "refractive_index_at_589_nm": 2.05, "refractive_index_at_589_nm_by_polarisation": {"at 31° from c": 1.91, "at 20° from a": 1.98, "along b": 2.29}, "birefringence_at_long_wavelengths": 0.106, "birefringence_at_589_nm": 0.378, "abbe_number": null, "onset_of_direct_absorption_at_1_per_μm_eV": 2.03, "onset_above_band_gap_eV": 0.02, "onset_of_direct_absorption_at_10_per_μm_eV": 5.99, "direct_absorption_at_589_nm_per_μm": 4.9, "efficiency_of_an_ideal_solar_cell_0.5_μm_thick_by_direct_absorption_percent": 20.0}, "ground_state": {"method": "r²SCAN+rVV10", "program": "dft", "energy_above_hull_meV_per_atom": 75, "magnetic_order": "ferromagnetic", "kind_of_order_is_decided_in_this_method": false}, "notes_on_the_results": {"notes": ["Every transition is moved up by 1.14 eV, which makes the least direct gap 2.03 eV, as in HSE06. The band gap in HSE06 is 2.01 eV, and without phonons nothing is absorbed between the two.", "The transition across r²SCAN+rVV10's least direct gap, at the zone-boundary point k = (1, 0, 0), is weak: its Kane energy 2|p|²/m is 0.21 eV, as a mean over polarisations. No transition at that point up to 3.0 eV higher has a mean Kane energy of 1 eV.", "Some polarisation reaches 1 per μm at 2.03 eV, and at 2.83 eV all of them do, a spread of 0.80 eV. The first polarisation lies along b and the last at 42° from c, 90° apart. In between, the strongest absorption falls back to 1.5 per μm, at 2.72 eV.", "Up to 9 eV, the mean ε₂, smoothed by 0.1 eV, has peaks of 0.89 at 2.3 eV, 0.69 at 3.3 eV, 0.58 at 3.8 eV and 3.9 at 7.0 eV.", "Light of 589 nm lies above the direct gap, so the index there is the real part of a complex one, which we haven't tested and which can change fast with the wavelength. The mean index doesn't rise from 656 nm to 486, where it is 1.98 and 1.74, so it has no Abbe number.", "Sunlight (AM1.5G) offers 14.4 mA/cm² above the band gap of 2.01 eV, of which a film 500 nm thick on a mirror, with no reflection at its front, absorbs 12.7. With only the radiative loss of a perfect absorber with that gap, a film's efficiency would be 20.0%. That is as uncertain as the absorption near the edge.", "The shift exceeds the gap that it corrects, so the strength of the absorption near the edge is uncertain. Where that absorption is strong, the index is uncertain too, even at long wavelengths. In a magnet one shift for all transitions is crude, and those within an ion's own shell, which colour many such crystals, are missing. Local fields would lower the index and the absorption most for light polarised perpendicular to its layers. In our tests on four layered semiconductors, that index less the one within the layers was 0.2 to 0.6 too high, so a large birefringence may be half the real one, and a small one many times too small or of the wrong sign. With uranium, spin–orbit coupling could lower the edge by anything from almost nothing to about 1.2 eV, and no value from this spectrum is corrected for that. If p, d or f levels of uranium form a band edge, spin–orbit coupling mixes them, which can brighten a weak or forbidden transition, though not one that parity forbids, and can shrink the spread between polarisations. r²SCAN+rVV10 misplaces the f levels of uranium, so the transitions from or to them are unreliable.", "The remaining notes are on the crystal's structure and ground state.", "The magnetic order is undecided, since the lowest states are too close to rank with confidence.", "The gap depends on the order: in r²SCAN+rVV10 and on the same k-points, another state, with opposed spins and no net moment, has a gap that is 0.15 eV wider."]}, "run_times": {"this_property": ["HSE06 single point with band energies, 2 runs (6 atoms, 36 k-points, bands at 5 k-points, spin-polarised): 2.2 min each on 16 vCPUs (Intel Xeon).", "PBEsol+U single point, 2 runs (6 atoms, 16 k-points, spin-polarised): 8 to 38 s each on 4 vCPUs (Intel Xeon).", "PBEsol+U search for the lowest filling of the orbitals (6 atoms, 16 k-points, spin-polarised, light settings): 20 s on 4 vCPUs (Intel Xeon).", "r²SCAN+rVV10 single point with independent-particle optics, 2 runs (6 atoms, 240 k-points, spin-polarised): 1.7 min (47 empty bands, k·p interpolation between the k-points) and 4.4 min (1 k-point for the optics, 23 empty bands) on 16 vCPUs.", "Together these used 2.9 vCPU-hours."]}}